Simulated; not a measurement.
{"formula": "SrEuCl4", "space_group": "P4/mmm", "property": "Bader charges", "method": {"name": "r²SCAN+rVV10, with Bader's analysis of the density", "program": "our DFT code", "known_error": "In our tests on over 100 crystals, our DFT code's and VASP's mean charges of an element differed by 0.01 e in the median, and by about 0.3 e at most, in perchlorates, where our DFT code's match a calculation with all the electrons."}, "notes": ["A Bader charge is not an oxidation state: in a salt it's usually smaller, and in an alloy it also counts how the atoms share the space.", "Our own script averages the atoms' charges, and gives any maximum of the density on a bond between two like atoms of a non-metal or metalloid to those atoms.", "The remaining notes are on the crystal's structure and ground state.", "r²SCAN can make the volume of a compound of divalent Eu 5% too small.", "r²SCAN puts europium's filled 4f states too high, so the real gap may be much wider than r²SCAN's.", "r²SCAN+rVV10 can choose the wrong magnetic order, or give one to a crystal that really has none."], "caution": "The crystal's structure or ground state is in some doubt; see the notes after the results.", "structure": {"cell": {"a": 4.895, "c": 6.926}, "sites": [["Sr", "1a", 0, 0, 0], ["Eu", "1d", 0.5, 0.5, 0.5], ["Cl", "4i", 0, 0.5, 0.2514]], "relaxed_in": "r²SCAN+rVV10", "starting_structure": "a calculated one from the Open Quantum Materials Database"}, "values": {"mean_charges_e": {"Sr": 1.65, "Eu": 1.61, "Cl": -0.82}, "mean_basin_volumes_Å3": {"Sr": 18.5, "Eu": 20.3, "Cl": 31.0}}, "ground_state": {"method": "r²SCAN+rVV10", "program": "our DFT code", "energy_above_hull_meV_per_atom": 17, "magnetic_order": "ferromagnetic", "kind_of_order_is_decided_in_this_method": false}, "notes_on_the_results": {"notes": ["The basins leave out 2% of the cell, where the density is under 0.001 electrons per bohr³.", "The remaining notes are on the crystal's structure and ground state.", "The magnetic order is undecided, since the lowest states are too close to rank with confidence.", "The gap depends on the order: in r²SCAN+rVV10 and on the same k-points, another state, with opposed spins and no net moment, has a gap that is 0.12 eV wider."]}, "run_times": {"this_property": ["Our DFT code, r²SCAN+rVV10 single point with Bader charges (6 atoms, 256 k-points, spin-polarised): 45 s on 4 vCPUs (Intel Xeon)."]}}